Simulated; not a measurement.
{"formula": "EuRe2O8", "space_group": "P-3m1", "property": "magnetic ground state among collinear orders", "method": {"name": "r²SCAN+rVV10", "program": "dft", "known_error": "On compounds whose moments are Eu's in our tests, it told rightly whether a magnet has a net moment or is an antiferromagnet in 40 of 65, gave a net moment to 25 of the 51 antiferromagnets, and gave moments to all 6 that have no magnetic order. Its competing phases and elements may have used any of our builds. Put on one zero, their energies agreed within 0.13 meV per atom in nine of ten, but about one magnetic run in fifty ended in another state."}, "notes": ["The moments are spins alone, and a site's is that within a sphere whose radius is about 0.4 of its atom's shortest bond.", "The values with spin–orbit coupling rest on a further run, with no atom moved and the spins started along c. All the others leave it out.", "r²SCAN can make the volume of a compound of divalent Eu 5% too small.", "r²SCAN puts europium's filled 4f states too high, so the real gap may be much wider than r²SCAN's."], "caution": "Some of these results are doubtful; see the notes after them.", "structure": {"cell": {"a": 6.465, "c": 4.835}, "sites": [["Eu", "1a", 0, 0, 0], ["Re", "2d", "1/3", "2/3", 0.3632], ["O", "2d", "1/3", "2/3", 0.7175], ["O", "6i", 0.1852, 0.8148, 0.2553]], "relaxed_in": "r²SCAN+rVV10", "starting_structure": "a calculated one from the Materials Project"}, "values": {"magnetic_order": "ferromagnetic", "kind_of_order_is_decided_in_this_method": false, "net_moment_μB_per_formula_unit": 7.0, "magnetisation_T": 0.47, "site_moments_μB": {"Eu": 6.54, "Re": 0.05}, "with_spin_orbit": {"sizes_of_spin_moments_μB": {"Eu": 6.5}, "net_spin_moment_μB_per_formula_unit": 6.97}, "without_it_on_the_same_k_points": {"sizes_of_spin_moments_μB": {"Eu": 6.54}, "net_spin_moment_μB_per_formula_unit": 7.0}, "list_of_orders": [{"order": "parallel spins", "energy_meV_per_magnetic_atom": 0}, {"order": "spins opposed in all of the Eu–Eu pairs at 4.83 Å and none at 6.47 Å", "energy_meV_per_magnetic_atom": 1.1}, {"order": "spins opposed in none of the Eu–Eu pairs at 4.83 Å and 2/3 at 6.47 Å", "energy_meV_per_magnetic_atom": 4.3}, {"order": "spins opposed in all of the Eu–Eu pairs at 4.83 Å and 2/3 at 6.47 Å", "energy_meV_per_magnetic_atom": 4.6}]}, "ground_state": {"method": "r²SCAN+rVV10", "program": "dft", "energy_above_hull_meV_per_atom": 2}, "notes_on_the_results": {"notes": ["By their coarse meshes of k-points, the list's energies can be several meV off.", "The crystal's relaxation began in space group P-3 with 11 atoms in the primitive cell, and ended within 0.03 Å of the higher symmetry of space group P-3m1.", "The magnetic order is undecided, since the lowest states are too close to rank with confidence. One of them has opposed spins and no net moment, and the values are for another.", "This is the lowest state found from 13 collinear starts. The list's distances and energies, per Eu, are from rougher runs with fewer k-points, on the structure relaxed from parallel spins. With the two compared states relaxed and with the full k-points, the best other state lies 1.1 meV per Eu higher."]}}